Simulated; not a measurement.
{"formula": "NiCl2·6H2O", "space_group": "C2/m", "property": "magnetic ordering temperature, exchange couplings and magnons", "method": {"name": "r²SCAN+U+rVV10 (U = 2.4 eV on Ni) fit to collinear orders' energies, with a classical Monte Carlo", "program": "The DFT code and UppASD 6.0.2", "known_error": "On oxides and fluorides with a U it was mostly too low, and came within a quarter of the measured ordering temperature for 7 of 9 in our first test but only 1 of 11 in a second, where it gave 0.1 to 2 times the measured one, and it was far too high for a ferromagnetic iodide."}, "notes": ["The couplings are from the energies of collinear orders, with the relaxed crystal held. 10 runs were made, in cells of up to 42 atoms. The k-meshes have 24 to 30 points.", "They are fitted to E = −Σ J e·e over pairs of unit vectors, so a positive J favours parallel spins. There are 5 couplings, out to 8.6 Å, which take in those of longer bonds. They have as many terms as there are energies, so nothing tests the fit.", "The magnons are from linear spin-wave theory without anisotropy.", "The Curie–Weiss temperature is much rougher than an ordering temperature, and can have the wrong sign where couplings compete.", "A coupling's neighbours are the number of such pairs that an atom of its first site has, on average.", "With the same couplings, quantum spins S would have mean-field and Curie–Weiss temperatures (S + 1)/S times as large as these classical ones.", "With a U the couplings and magnons may still be too strong. Classical spins order too low, which can hide that in the temperature.", "The remaining notes are on the crystal's structure and ground state.", "In our tests on oxides of divalent Mn or Ni, the gap in r²SCAN with a U was mostly too narrow, by up to 1.8 eV.", "r²SCAN+U+rVV10 can choose the wrong magnetic order, or give one to a crystal that really has none."], "structure": {"cell": {"a": 10.215, "b": 6.965, "c": 6.415, "beta": 123.3}, "sites": [["Ni", "2a", 0, 0, 0], ["O", "4i", 0.2881, 0, 0.7079], ["O", "8j", 0.0353, 0.2012, 0.2612], ["H", "4i", 0.185, 0, 0.5531], ["H", "4i", 0.2716, 0, 0.8448], ["H", "8j", 0.0574, 0.2656, 0.7648], ["H", "8j", 0.1066, 0.3063, 0.2813], ["Cl", "4i", 0.277, 0, 0.1794]], "relaxed_in": "r²SCAN+U+rVV10 (U = 2.4 eV on Ni)", "starting_structure": "a measured one from the Crystallography Open Database"}, "values": {"neel_temperature_K": 4.1, "mean_field_temperature_K": 6.4, "curie_weiss_temperature_K": -6.4, "model_keeps_the_order": true, "magnon_bandwidth_meV": 1.7, "fastest_magnon_speed_km_per_s": 1.3, "slowest_magnon_speed_km_per_s": 0.37, "mean_spins_with_what_they_induce_μB": {"Ni": 2.0}, "chief_couplings": [{"pair": "Ni–Ni", "distance_Å": 6.18, "neighbours": 4, "spins": "opposed", "J_meV": -0.38}, {"pair": "Ni–Ni", "distance_Å": 6.41, "neighbours": 2, "spins": "opposed", "J_meV": -0.02}, {"pair": "Ni–Ni", "distance_Å": 6.59, "neighbours": 4, "spins": "parallel", "J_meV": 0.0}, {"pair": "Ni–Ni", "distance_Å": 6.97, "neighbours": 2, "spins": "parallel", "J_meV": 0.0}, {"pair": "Ni–Ni", "distance_Å": 8.58, "neighbours": 2, "spins": "opposed", "J_meV": -0.04}]}, "measured": ["Measured: Curie-Weiss temperature -7 K.", "Measured: Curie-Weiss temperature -10 K (single crystal, magnetic susceptibility).", "Measured: Néel temperature 5.3 K.", "Measured: Néel temperature 5.34 K (heat capacity anomaly)."], "ground_state": {"method": "r²SCAN+U+rVV10", "program": "dft", "energy_above_hull_meV_per_atom": 0, "magnetic_order": "antiferromagnetic"}, "notes_on_the_results": {"notes": ["All of one atom's couplings add up to: Ni +1.66 meV. In such a sum each counts as positive where it favours this order. In the model, parallel spins lie 1.7 meV per spin above this order, with the structure held.", "In the model this order is stable against every small turn, so no spiral, canting or other order lies lower."]}, "run_times": {"this_property": ["r²SCAN+U+rVV10 single point, 10 runs (42 atoms, spin-polarised): from 7 s (30 k-points) to 15 s (24 k-points) on 16 vCPUs, summing to 1.7 min.", "UppASD, classical Heisenberg Monte Carlo temperature scan with the model's ground state and spin waves (2 spins and 14 couplings per cell, supercells of some thousands of spins): 19 s on 16 vCPUs (AMD EPYC).", "Together these used 32 vCPU-minutes."]}}